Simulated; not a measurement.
{"formula": "Li4CuOsO6", "space_group": "C2", "property": "relaxed structure and formation energy", "method": {"name": "r²SCAN+U (U = 3 eV on Cu)", "program": "dft", "known_error": "On oxides, oxysalts and halides of mono- and divalent Cu in our tests, each left out of the fit of its elements' energies, it missed measured formation enthalpies by 0.02 eV per atom on average. Its competing phases and elements may have used any of our builds. Put on one zero, their energies agreed within 0.13 meV per atom in nine of ten, but about one magnetic run in fifty ended in another state."}, "notes": ["A learned potential took the relaxation's first steps, and DFT finished it. No distortion of lower symmetry was looked for, except any that an order of spins or orbitals brings, so the crystal may be unstable against one.", "The values with spin–orbit coupling rest on a further run, with no atom moved and the spins started along c. All the others leave it out.", "The hull is built from a list of measured and predicted phases of these elements, in the same method. Most of those were relaxed by a learned potential and then loosely by DFT, which in a few left the potential's cell as it was.", "The energies of the metals with a U, and of O₂, F₂ and Cl₂, each have a shift that is fitted to measured formation enthalpies.", "A label such as Li1 counts that element's sites, in the structure's order.", "The formation energy is relative to bcc Li, Cu's fitted energy, hcp Os and O₂'s fitted energy.", "Our list of phases has no other structure of this formula, so none was compared.", "Its gap is called direct or indirect in the zone of the magnetic cell, which is twice as large as the crystal's primitive cell and folds its bands.", "The magnetic orders were compared without spin–orbit coupling, which is strong on Os, and can change which is lowest.", "r²SCAN+U can choose the wrong magnetic order, or give one to a crystal that really has none."], "caution": "Some of these results are doubtful; see the notes after them.", "values": {"formation_energy_eV_per_atom": -1.699, "energy_above_hull_meV_per_atom": 28, "band_gap_eV": 0.28, "gap_is_direct": false, "least_direct_gap_eV": 0.3, "density_g_per_cm3": 5.78, "volume_Å3_per_atom": 9.03, "magnetic_order": "antiferromagnetic", "kind_of_order_is_decided_in_this_method": true, "net_moment_μB_per_formula_unit": 0.0, "formation_energy_with_spin_orbit_eV_per_atom": -1.702, "band_gap_with_spin_orbit_eV": 0.24, "dimensions_of_bonding": 3, "is_polar": true, "nearest_neighbours_Å": {"Os–O": 1.87, "Cu–O": 1.97, "Li–O": 2.0}, "neighbours": {"Li1": "6 O (2 at 2.03, 2 at 2.04 and 2 at 2.42 Å) [LiO₆ octahedron, uneven bonds, angles 83 to 100°]", "Li2 and Li4": "6 O at 2.00 to 2.24 Å [LiO₆ octahedron, uneven bonds, angles 80 to 100°]", "Li3": "6 O (2 at 2.12, 2 at 2.15 and 2 at 2.16 Å) [LiO₆ octahedron, angles 81 to 96°]", "Cu": "6 O (2 at 1.97, 2 at 2.00 and 2 at 2.31 Å) [CuO₆ octahedron, uneven bonds, angles 80 to 97°]", "Os": "6 O (2 at 1.87, 2 at 1.95 and 2 at 1.97 Å) [OsO₆ octahedron, angles 85 to 95°]", "O1": "1 Cu at 1.97 Å, 1 Os at 1.97 Å and 4 Li (3 at 2.00 to 2.12 and 1 at 2.42 Å)", "O2": "1 Os at 1.95 Å, 1 Cu at 2.00 Å and 4 Li at 2.03 to 2.24 Å", "O3": "1 Os at 1.87 Å, 4 Li at 2.04 to 2.15 Å and 1 Cu at 2.31 Å"}, "shortest_distances_of_other_pairs_Å": {"Li–Li": 2.78, "Li–Cu": 2.79, "Li–Os": 2.87, "Cu–Os": 2.94}, "lowest_mixture_of_other_formulas": [{"formula": "Li4OsO5", "space_group": "P-1", "share_of_atoms": 0.833, "formation_energy_eV_per_atom": -1.91, "structure_is_from": "our own calculations"}, {"formula": "CuO", "space_group": "C2/c", "share_of_atoms": 0.167, "formation_energy_eV_per_atom": -0.813, "structure_is_from": "the Materials Project"}], "energy_above_that_mixture_meV_per_atom": 28}, "structure": {"cell": {"a": 5.308, "b": 8.613, "c": 5.177, "beta": 113.66}, "sites": [["Li", "2a", 0, 0, 0], ["Li", "2a", 0, 0.3227, 0], ["Li", "2a", 0, 0.6609, 0], ["Li", "2b", 0, 0.1517, 0.5], ["Cu", "2b", 0, 0.8272, 0.5], ["Os", "2b", 0, 0.4855, 0.5], ["O", "4c", 0.2338, 0.4873, 0.2844], ["O", "4c", 0.2254, 0.6519, 0.7338], ["O", "4c", 0.2267, 0.3388, 0.7525]], "relaxed_in": "r²SCAN+U (U = 3 eV on Cu)", "before_relaxation": {"source": "a calculated one from the Open Quantum Materials Database", "space_group": "C2", "cell": {"a": 5.051, "b": 8.829, "c": 5.004, "beta": 109.34}, "sites": [["Li", "2a", 0, 0, 0], ["Li", "2a", 0, 0.3209, 0], ["Li", "2a", 0, 0.6703, 0], ["Li", "2b", 0, 0.1645, 0.5], ["Cu", "2b", 0, 0.8306, 0.5], ["Os", "2b", 0, 0.4983, 0.5], ["O", "4c", 0.2346, 0.4957, 0.2651], ["O", "4c", 0.2351, 0.6553, 0.7378], ["O", "4c", 0.2439, 0.3402, 0.7332]]}}, "notes_on_the_results": {"notes": ["Through their 6 O, Li1 to Li3 each share edges with 8 Li, 2 Cu and 2 Os, and corners with 2 Li (Li–O–Li 167 to 174°), 2 Cu and 2 Os. Through its 6 O, Li4 shares edges with 6 Li, 3 Cu and 3 Os, and corners with 6 Li (Li–O–Li 167 to 174°). Through its 6 O, Cu shares edges with 9 Li and 3 Os, and corners with 6 Li. Through its 6 O, Os shares edges with 9 Li and 3 Cu, and corners with 6 Li.", "Occupations of the d shells' natural orbitals, out of 1 for each spin, with U = 3 eV on Cu: Cu, majority 1.00 × 3, 0.99 × 2 and minority 1.00 × 3, 0.97, 0.39.", "The electrons with a U may settle in several states, and this is the lowest that a search found in this cell.", "Spin–orbit coupling changes the gap by at most a third, and on average narrows the direct gaps by under a third of the least one, so the bands are taken not to be inverted by it.", "The crystal has moments on Os, which has no U, and in our tests on such compounds so narrow a gap in r²SCAN+U was typically a seventh of HSE06's."]}, "run_times": {"relaxation_and_ground_state": ["The learned potential PET-MAD, first guess at the structure, which DFT may not use (12 atoms): 12 s on 4 vCPUs (AMD EPYC).", "r²SCAN+U single point, 12 runs: from 10 s (12 atoms, 96 k-points, light settings) to 33 s (24 atoms, 48 k-points, spin-polarised, light settings) on 4 vCPUs (Intel Xeon), summing to 4.7 min.", "r²SCAN+U single point, 13 runs (spin-polarised): from 9 s (24 atoms, 60 k-points, light settings) to 2.0 min (24 atoms, 256 k-points) on 16 vCPUs (Intel Xeon), summing to 7.0 min.", "r²SCAN+U search for the lowest filling of the orbitals, 2 runs (spin-polarised, light settings): 12 s (24 atoms, 12 k-points) and 57 s (12 atoms, 3×3×3 k-mesh) on 4 vCPUs (Intel Xeon).", "r²SCAN+U single point (12 atoms, 100 k-points, spin-polarised): 77 s on 4 vCPUs (Intel Xeon).", "r²SCAN+U relaxation, 5 runs (spin-polarised): from 27 s (12 atoms, 392 k-points, 2 steps) to 88 s (24 atoms, 108 k-points, 10 steps) on 16 vCPUs (Intel Xeon), summing to 4.9 min.", "r²SCAN+U single point with band energies, 4 runs (24 atoms, spin-polarised): from 15 s (60 k-points, bands at 14 k-points) to 57 s (256 k-points, bands at 205 k-points) on 16 vCPUs, summing to 2.1 min.", "r²SCAN+U+SOC single point with band energies, 2 runs (24 atoms, 60 k-points): 49 s (bands at 14 k-points) and 52 s (with a search for the band edges over many further k-points) on 16 vCPUs (Intel Xeon).", "Together these used 4.7 vCPU-hours."]}}